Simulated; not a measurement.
{"formula": "C18H15AlCl3P", "space_group": "P-1", "property": "effective masses", "method": {"name": "r²SCAN+rVV10 without spin–orbit coupling or phonons, as the bare bands' conductivity masses, averaged over each edge's carriers at 300 K", "program": "The DFT code and BoltzTraP2 26.3.1"}, "notes": ["A carrier's mass is the harmonic mean over directions.", "The distance to the next band is the least at one k-point, among the states within 0.1 eV of the edge.", "A density-of-states mass gives the effective density of states at 300 K, and can lie under the conductivity mass where a band isn't parabolic.", "Coordinates of k are in the reciprocal axes of the conventional cell.", "The remaining notes are on the crystal's structure and ground state.", "In a crystal of molecules, the gap in r²SCAN+rVV10 was typically 35 to 45% narrower than by G₀W₀ in our tests."], "values": {"electron_mass_mₑ": 9.4, "electron_masses_by_direction_mₑ": {"at 15° from b": 5.3, "at 26° from [1−1−1]": 11, "at 21° from the normal to the bc plane": 24}, "electron_density_of_states_mass_mₑ": 6.3, "effective_density_of_conduction_states_at_300_K_per_cm3": 4e+20, "conduction_bottom_at": "zone-boundary point k = (0, 0.5, −0.5)", "distance_to_the_next_conduction_band_eV": 0.0, "hole_mass_mₑ": 16, "hole_masses_by_direction_mₑ": {"at 16° from [01−1]": 11, "at 14° from [011]": 17, "at 4° from the normal to the bc plane": 26}, "hole_density_of_states_mass_mₑ": 11, "effective_density_of_valence_states_at_300_K_per_cm3": 8.6e+20, "valence_top_at": "near k = (−0.28, 0.04, 0.06)", "distance_to_the_next_valence_band_eV": 0.0}, "structure": {"cell": {"a": 9.419, "b": 9.871, "c": 10.136, "alpha": 105.75, "beta": 91.43, "gamma": 97.06}, "sites": [["Al", "2i", 0.1701, 0.1605, 0.3498], ["C", "2i", 0.0452, 0.6983, 0.8504], ["C", "2i", 0.0994, 0.7341, 0.9868], ["C", "2i", 0.133, 0.5983, 0.3059], ["C", "2i", 0.138, 0.6709, 0.7434], ["C", "2i", 0.1921, 0.7332, 0.3847], ["C", "2i", 0.2143, 0.4864, 0.284], ["C", "2i", 0.2373, 0.2582, 0.04], ["C", "2i", 0.2461, 0.7428, 0.0155], ["C", "2i", 0.2624, 0.1179, 0.9856], ["C", "2i", 0.2876, 0.3622, 0.9759], ["C", "2i", 0.2836, 0.678, 0.7731], ["C", "2i", 0.3379, 0.082, 0.868], ["C", "2i", 0.3321, 0.7564, 0.4401], ["C", "2i", 0.3381, 0.7148, 0.909], ["C", "2i", 0.3624, 0.3251, 0.858], ["C", "2i", 0.3555, 0.5103, 0.3398], ["C", "2i", 0.3877, 0.1853, 0.8043], ["C", "2i", 0.4144, 0.6451, 0.4168], ["P", "2i", 0.1423, 0.3056, 0.1944], ["H", "2i", 0.0234, 0.5809, 0.2636], ["H", "2i", 0.0283, 0.7572, 0.0702], ["H", "2i", 0.097, 0.6441, 0.6371], ["H", "2i", 0.1276, 0.8193, 0.4028], ["H", "2i", 0.2241, 0.0367, 0.0348], ["H", "2i", 0.2692, 0.4714, 0.0183], ["H", "2i", 0.2883, 0.7723, 0.1214], ["H", "2i", 0.3544, 0.6569, 0.6894], ["H", "2i", 0.3575, 0.9732, 0.8263], ["H", "2i", 0.3777, 0.8614, 0.5018], ["H", "2i", 0.4009, 0.4056, 0.8082], ["H", "2i", 0.4188, 0.4228, 0.3234], ["H", "2i", 0.4466, 0.157, 0.7125], ["H", "2i", 0.4523, 0.7227, 0.9321], ["H", "2i", 0.4756, 0.3364, 0.5413], ["Cl", "2i", -0.0112, 0.0021, 0.3058], ["Cl", "2i", 0.1778, 0.3078, 0.5475], ["Cl", "2i", 0.3701, 0.0802, 0.3116]], "relaxed_in": "r²SCAN+rVV10", "starting_structure": "a measured one from the Crystallography Open Database"}, "ground_state": {"method": "r²SCAN+rVV10", "program": "dft", "energy_above_hull_meV_per_atom": 146, "magnetic_order": "none"}, "notes_on_the_results": {"on_the_method": {"known_error": "We have no test on crystals of molecules or on bands as narrow as its electrons' and holes', whose masses depend strongly on the functional, and whose real carriers often hop as small polarons."}}, "run_times": {"this_property": ["r²SCAN+rVV10 single point with band energies, 6 runs (76 atoms, 12 k-points): from 13 s (bands at 1 k-point) to 3.0 min (bands at 256 k-points) on 16 vCPUs, summing to 8.4 min.", "BoltzTraP2, band interpolation and Boltzmann transport (76 atoms, 14 bands, 299 irreducible k-points): 5 s on 4 vCPUs (Intel Xeon).", "Together these used 2.2 vCPU-hours."]}}